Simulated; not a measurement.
{"formula": "Na3Ba7Pd2", "space_group": "Cmmm", "property": "optical response and colour of a metal", "method": {"name": "r²SCAN", "program": "dft", "known_error": "In our tests on 21 metals, its reflectance near 633 nm missed the measured one by 4 percentage points in the median, but by 19 to 28 in copper, TiN and AuAl₂, and in an earlier test by 38 in VN."}, "notes": ["The spectrum is that of independent particles, without local fields or spin–orbit coupling. The free electrons' damping isn't calculated, but taken as 0.1 eV. The transitions between bands are smeared by 0.1 eV, and their lifetimes, which would smooth peaks and dips, are left out.", "A reflectance is a flat surface's at normal incidence, and the colour is that of its mirror reflection in daylight. They and ε are means over polarisations. The film is free-standing and has that mean ε, and the sunlight is AM1.5G. The sphere is far smaller than the wavelength, and a value for a range is a mean over photon energy. The dip is the lowest clear local minimum from 390 to 750 nm, and its place is only rough.", "The lowest plasmon is taken as the first energy at which ε₁ rises through zero with an ε₂ under 2, or under 5 if that zero is sharp. The strongest peak of energy loss can lie far higher."], "values": {"unscreened_plasma_energy_of_free_electrons_eV": 2.17, "least_unscreened_plasma_energy_over_polarisations_eV": 1.87, "polarisation_of_plasmon_and_onset": "along c", "lowest_plasmon_eV": 6.28, "interband_onset_eV": null, "reflectance_percent": {"450 nm": 39, "550 nm": 50, "633 nm": 62, "650 nm": 63}, "permittivity_at_633_nm": {"ε1": -5.7, "ε2": 5.2}, "dip_in_reflectance": {"wavelength_nm": 490, "reflectance_percent": 35}, "interband_ε2": {"0.5 eV": 44, "0.75 eV": 30, "1 eV": 24, "1.25 eV": 17, "1.5 eV": 11, "2 eV": 4.8, "3 eV": 3.7, "5 eV": 1.4}, "plasmonic_quality_−ε1/ε2_at_633_nm": 1.1, "colour_CIELAB": {"L*": 76, "a*": 9, "b*": 14, "C*": 17}, "sunlight_absorbed_by_an_opaque_piece_percent": 43, "daylight_through_a_10_nm_film_percent": 64, "width_of_hyperbolic_range_eV": 0.0, "absorption_of_a_small_sphere_in_water_um2_per_um3": {"400 to 700 nm": 51, "700 to 1350 nm": 9.7}, "mean_interband_ε2_from_800_to_2500_nm": 24}, "structure": {"cell": {"a": 6.316, "b": 31.054, "c": 6.3}, "sites": [["Na", "2a", 0, 0, 0], ["Na", "4i", 0, 0.2038, 0], ["Ba", "2c", 0.5, 0, 0.5], ["Ba", "4i", 0, 0.3995, 0], ["Ba", "4j", 0, 0.103, 0.5], ["Ba", "4j", 0, 0.2981, 0.5], ["Pd", "4j", 0, 0.3978, 0.5]], "relaxed_in": "r²SCAN", "starting_structure": "a calculated one from the Alexandria database"}, "ground_state": {"method": "r²SCAN", "program": "dft", "energy_above_hull_meV_per_atom": 21, "magnetic_order": "none"}, "notes_on_the_results": {"notes": ["The free electrons' plasma energy is 2.17 eV (2.2 along a, 1.9 along b and 2.4 along c). The plasmon is given for light polarised along c, where the crystal conducts best. With the transitions between bands, the lowest plasmon lies at 6.28 eV, where that polarisation's ε₁ rises through zero and ε₂, with the free electrons' part, is 0.74. By axis, the lowest plasmons are: 6.35 eV along a, 6.51 eV along b and 6.28 eV along c.", "Up to 8 eV, the mean ε₂ of the transitions between bands has a local peak of 4.6 at 2.6 eV. For light polarised along c, the ε₂ of the transitions between bands is already over 1 at 0.3 eV, the lowest energy that is looked at, so no onset is given. A clear window, in which it stays under 1 just above the plasmon, is looked for only where the plasmon lies under 5 eV.", "At 633 nm, depending on the polarisation, it reflects 66% along a, 57% along b and 63% along c, a contrast of 8 points by the unrounded values.", "Between 0.5 and 5 eV, a small sphere of it in water absorbs with its most prominent peak at 4.20 eV, where its cross-section for each volume is 104 μm² per μm³ and ε is −1.7 + 2.7i for the polarisation that absorbs most. The sphere's plasmon needs ε₁ near −3.5 and a small ε₂.", "From 6.28 eV to 6.50 eV, ε₁ is negative for one polarisation and positive for another. But to count as hyperbolic it has to be larger in size than ε₂ in both, and no such range is 0.05 eV wide. Within that stretch it comes nearest at 6.40 eV, where ε is 0.04 + 0.75i along a, −0.06 + 0.73i along b and 0.06 + 0.74i along c."]}, "run_times": {"this_property": ["r²SCAN single point with independent-particle optics (12 atoms, 100 k-points, 272 bands, k·p interpolation between the k-points): 6.2 min on 4 vCPUs (Intel Xeon)."]}}